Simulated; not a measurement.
{"formula": "La6HfO12", "space_group": "R-3", "property": "pair of antisites", "of": {"defect": "Hf and La on each other's sites", "charge": 0}, "method": {"name": "r²SCAN supercell, relaxed in a fixed cell", "program": "dft", "known_error": "It wasn't checked against measurement; in our tests larger cells changed it by up to 0.52 eV, and may change it by more where the two atoms aren't neighbours or leave their sites."}, "notes": ["Two nearby atoms of unlike elements, from among Hf and La, were exchanged in a ferromagnetic supercell of 57 atoms that repeats every 9.9 Å, and all atoms were relaxed in the fixed cell.", "The values leave out spin–orbit coupling.", "The remaining notes are on the crystal's structure and ground state.", "r²SCAN can give a metal moments that are too large, or that the real one lacks, and can choose the wrong order."], "caution": "The crystal's structure or ground state is in some doubt; see the notes after the results.", "structure": {"cell": {"a": 10.412, "c": 9.898}, "sites": [["La", "18f", 0.0568, 0.2631, 0.657], ["Hf", "3a", 0, 0, 0], ["O", "18f", 0.0427, 0.2278, 0.4029], ["O", "18f", 0.0408, 0.1935, 0.8939]], "relaxed_in": "r²SCAN", "starting_structure": "a calculated one from the Alexandria database"}, "values": {"energy_to_exchange_two_nearby_atoms_eV": 0.36}, "ground_state": {"method": "r²SCAN", "program": "dft", "energy_above_hull_meV_per_atom": 96, "magnetic_order": "ferromagnetic"}, "notes_on_the_results": {"notes": ["The cheapest pair is Hf–La (3.72 Å), whose exchange takes 0.36 eV.", "The mean distance to the atoms that were nearest to each site goes from 2.12 to 2.39 Å with La on Hf's site (6 O, which end at 2.33 to 2.54 Å) and from 2.48 to 2.15 Å with Hf on La's site (7 O, which end at 2.05 to 2.23 Å). The distances that shorten by 0.4 Å or more, to under 3.6 Å, are 1 Hf–O from 2.49 to 2.05 Å, 1 Hf–O from 2.60 to 2.15 Å, 1 O–O from 2.91 to 2.32 Å, 1 O–O from 2.78 to 2.34 Å, 1 O–O from 3.03 to 2.46 Å, 2 O–O from 3.23 to 2.77 Å and 5 more, which may include new bonds. One O atom moves by 0.6 Å.", "A learned potential (PET-OMat) gave DFT its first guesses, and found no other low minimum by pushing the atoms around this pair, leaving aside any in which it goes back. Also relaxed: Hf–La (4.21 Å), 0.18 eV higher. That comparison is only on the relaxation's coarser k-points.", "The remaining notes are on the crystal's structure and ground state.", "The ground state's Fermi level lies about 0.2 eV below a gap of about 4.5 eV, with 2 holes between them for every 19 atoms. The crystal's carriers and moments are those of holes in its anions' p bands. A functional without exact exchange spreads such holes too far, and so can a hybrid on the same symmetric structure. A real crystal would probably trap them, on single anions or in bonds between two, and not be a magnetic metal."]}, "run_times": {"this_property": ["The learned potential PET-OMat, relaxations of a supercell with an antisite pair (57 atoms, 2 defect positions): 28 s on 16 vCPUs (Intel Xeon).", "r²SCAN relaxation in a fixed cell, 3 runs (57 atoms, 18 k-points, spin-polarised): from 2.1 min (8 steps) to 4.1 min (16 steps) on 16 vCPUs (AMD EPYC), summing to 9.4 min.", "r²SCAN single point (19 atoms, 540 k-points, spin-polarised): 2.8 min on 16 vCPUs (AMD EPYC).", "r²SCAN single point (19 atoms, 54 k-points, spin-polarised): 20 s on 4 vCPUs (AMD EPYC).", "r²SCAN single point, 2 runs (57 atoms, 180 k-points, spin-polarised): 5.0 to 7.0 min each on 32 vCPUs (AMD EPYC).", "Together these used 9.8 vCPU-hours.", "Its runs, timed or not, include those on the perfect crystal."]}}